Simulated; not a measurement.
{"formula": "CaGaN", "space_group": "P4/nmm", "property": "dilute substitutional solute", "of": {"solute": "Cu"}, "method": {"name": "r²SCAN supercell, relaxed in a fixed cell and corrected for its strain", "program": "dft", "known_error": "In pure non-magnetic metals, plain r²SCAN missed 22 measured heats of solution by 0.13 eV on average and up to 0.5, 32 changes of volume by 0.6 Å³ and up to 3.8, with transition metals' the worst, and 18 bindings with a vacancy by 0.07 eV and up to 0.2, and all three heats at saturation were 0.3 to 0.7 eV too high; no compound was checked."}, "notes": ["One atom of Cu took the place of one of Ga or N or Ca in a supercell of 48 atoms that repeats every 10.1 Å, and the atoms were relaxed in the fixed cell. Each of three unlike sites was calculated."], "caution": "Some of these results are doubtful; see the notes after them.", "structure": {"origin_choice": 2, "cell": {"a": 3.562, "c": 7.503}, "sites": [["Ca", "2c", 0.25, 0.25, 0.1488], ["Ga", "2c", 0.25, 0.25, 0.5822], ["N", "2c", 0.25, 0.25, 0.8276]], "relaxed_in": "r²SCAN", "starting_structure": "a measured one from the Crystallography Open Database"}, "values": {"replaces": "Ga", "heat_of_solution_from_its_element_eV": 0.81, "chemical_potential_of_the_replaced_atom_for_that_heat_from_its_element_eV": -0.5, "heat_of_solution_at_saturation_eV": 0.81, "change_of_volume_Å3_per_solute_atom": -2.4}, "ground_state": {"method": "r²SCAN", "program": "dft", "energy_above_hull_meV_per_atom": 0, "magnetic_order": "none"}, "notes_on_the_results": {"notes": ["Its heat of solution on Ga is 0.81 eV, counted from fcc Cu (space group Fm-3m). That is for the growth of the host that favours the solute most, with a chemical potential, counted from the element at 0 K, of −0.50 eV for Ga, in equilibrium with solid Ca₃GaN₃ from the Materials Project. The heat would be 2.53 eV on N and 3.40 eV on Ca, in the growth that favours each. So those differences needn't be site preferences. The Cu prefers the site of Ga to that of N by 1.70 eV where the host is grown poorest in Ga or N or Ca. None of the compounds of Cu that were calculated would form first in that growth, so the heat at saturation is the same. The higher the heat at saturation, the less dissolves.", "With the Cu on Ga, relaxing moves the nearest atom, N, by 0.08 Å outwards. The Cu ends 0.04 Å off the site, and as nearest neighbours has 1 N at 1.88 Å. By the cell's stress and the host's bulk modulus, each atom of Cu would shrink the crystal by 2.4 Å³, or 15% of a mean atom's volume. The Cu has next to no moment.", "On N the Cu would change the volume by +12.7 Å³, and has 1 Ga at 2.26 Å. On Ca it would change the volume by −2.2 Å³, ends 0.78 Å off the site, and has 3 N at 2.06 to 2.10 Å.", "No site between the atoms was calculated. Each cell was relaxed again after the Cu had been pushed 0.3 Å off its place, so that no symmetry could hold it. That lowered the cell's energy by 0.22 eV for the lone Cu on Ca, and the results above are for that form. A lower form may still have been missed. Zero-point motion and the entropy of vibrations are left out."]}, "run_times": {"this_property": ["Choice of a supercell: 4 s on 16 vCPUs (AMD EPYC).", "r²SCAN single point, 3 runs (6 atoms, 1,600 k-points): 12 to 13 s each on 4 vCPUs (AMD EPYC), summing to 37 s.", "r²SCAN single point, 8 runs (48 atoms): from 31 s (3×3×3 k-mesh, spin-polarised) to 3.1 min (200 k-points) on 16 vCPUs (AMD EPYC), summing to 9.0 min.", "r²SCAN relaxation in a fixed cell, 10 runs (48 atoms, 3×3×3 k-mesh): from 20 s (4 steps) to 62 s (5 steps) on 16 vCPUs (AMD EPYC), summing to 6.0 min.", "Together these used 4.1 vCPU-hours.", "Its runs, timed or not, include those on the perfect crystal, but not any shared ones behind its elements' energies and its competing phases."]}}